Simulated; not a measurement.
{"formula": "ScPd5S", "space_group": "P4/mmm", "property": "relaxed structure and formation energy", "method": {"name": "r²SCAN", "program": "dft", "known_error": "On alloys and other crystals with few anions or none in our tests, it missed measured formation enthalpies by 0.05 eV per atom and volumes by 1.5% on average. Its competing phases and elements may have used any of our builds. Put on one zero, their energies agreed within 0.13 meV per atom in nine of ten, but about one magnetic run in fifty ended in another state."}, "notes": ["A learned potential took the relaxation's first steps, and DFT finished it. No distortion of lower symmetry was looked for, except any that an order of spins or orbitals brings, so the crystal may be unstable against one.", "The hull is built from a list of measured and predicted phases of these elements, in the same method. Most of those were relaxed by a learned potential and then loosely by DFT, which in a few left the potential's cell as it was.", "In our tests the cohesive energies of 22 transition metals missed by 0.4 eV per atom on average, and a compound carries its elements' errors in proportion.", "The states at the Fermi level are averaged over about 0.1 eV.", "A label such as Pd1 counts that element's sites, in the structure's order.", "Our list of phases has no other structure of this formula, so none was compared."], "values": {"formation_energy_eV_per_atom": -0.631, "energy_above_hull_meV_per_atom": 71, "cohesive_energy_eV_per_atom": 4.56, "band_gap_eV": 0.0, "states_at_fermi_level_per_eV_per_atom": 0.55, "unenhanced_sommerfeld_coefficient_mJ_per_K2_per_mol_of_atoms": 1.3, "density_g_per_cm3": 9.22, "volume_Å3_per_atom": 15.68, "magnetic_order": "none", "dimensions_of_bonding": 3, "is_polar": false, "nearest_neighbours_Å": {"Pd–S": 2.48, "Pd–Pd": 2.81, "Sc–Pd": 2.81}, "neighbours": {"Sc": "12 Pd (8 at 2.81 and 4 at 2.82 Å) [cuboctahedron]", "Pd1": "8 Pd at 2.81 Å and 4 Sc at 2.82 Å [cuboctahedron]", "Pd2": "2 S at 2.48 Å (107° apart), 2 Sc at 2.81 Å and 7 Pd (2 at 2.81, 4 at 2.82 and 1 at 2.95 Å)", "S": "8 Pd at 2.48 Å [SPd₈ cube]"}, "shortest_distances_of_other_pairs_Å": {"Sc–Sc": 3.99}, "lowest_mixture_of_other_formulas": [{"formula": "ScPd8", "space_group": "I4/mmm", "share_of_atoms": 0.429, "formation_energy_eV_per_atom": -0.417, "structure_is_from": "Alexandria"}, {"formula": "Pd", "share_of_atoms": 0.333}, {"formula": "Sc2S3", "space_group": "Fddd", "share_of_atoms": 0.238, "formation_energy_eV_per_atom": -2.197, "structure_is_from": "the Materials Project"}], "energy_above_that_mixture_meV_per_atom": 71}, "structure": {"cell": {"a": 3.989, "c": 6.898}, "sites": [["Sc", "1a", 0, 0, 0], ["Pd", "1c", 0.5, 0.5, 0], ["Pd", "4i", 0, 0.5, 0.2862], ["S", "1d", 0.5, 0.5, 0.5]], "relaxed_in": "r²SCAN", "before_relaxation": {"source": "a calculated one, made by putting other elements into a structure from the Materials Project or the Crystallography Open Database and relaxing it with the learned potential PET-OMat", "space_group": "P4/mmm", "cell": {"a": 4.007, "c": 6.981}, "sites": [["Sc", "1a", 0, 0, 0], ["Pd", "1c", 0.5, 0.5, 0], ["Pd", "4i", 0, 0.5, 0.2881], ["S", "1d", 0.5, 0.5, 0.5]]}}, "notes_on_the_results": {"notes": ["The formation energy is relative to hcp Sc (ferromagnetic in r²SCAN, unlike the real metal; the moments lower that metal by about 40 meV per Sc atom), fcc Pd (ferromagnetic in r²SCAN, unlike the real metal; the moments lower that metal by about 10 meV per Pd atom) and orthorhombic S₈.", "No lower state came from starting with parallel spins."]}, "run_times": {"relaxation_and_ground_state": ["The learned potential PET-MAD, first guess at the structure, which DFT may not use (7 atoms): 16 s on 4 vCPUs (AMD EPYC).", "r²SCAN single point, 5 runs (7 atoms): from 4 s (294 k-points, light settings) to 17 s (810 k-points) on 4 vCPUs, summing to 59 s.", "r²SCAN relaxation (7 atoms, 384 k-points, 7 steps): 14 s on 4 vCPUs (Intel Xeon 6975P-C).", "r²SCAN single point with band energies (7 atoms, 384 k-points, bands at 205 k-points): 9 s on 4 vCPUs (Intel Xeon 6975P-C).", "Together these used 6.5 vCPU-minutes."]}}